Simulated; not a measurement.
{"formula": "NbMnNi14", "space_group": "P4/mmm", "property": "Bader charges", "method": {"name": "r²SCAN, with Bader's analysis of the density", "program": "our DFT code", "known_error": "In our tests on over 100 crystals, our DFT code's and VASP's mean charges of an element differed by 0.01 e in the median, and by about 0.3 e at most, in perchlorates, where our DFT code's match a calculation with all the electrons."}, "notes": ["Sites are numbered by element in the order of the structure's list, and are given only where an element's atoms differ by 0.05 e or more.", "A Bader charge is not an oxidation state: in a salt it's usually smaller, and in an alloy it also counts how the atoms share the space.", "Our own script averages the atoms' charges, and gives any maximum of the density on a bond between two like atoms of a non-metal or metalloid to those atoms.", "Electrons between the atoms, as in an electride, count as an atom's unless the density has a maximum there.", "The remaining notes are on the crystal's structure and ground state.", "r²SCAN can give a metal moments that are too large, or that the real one lacks, and can choose the wrong order."], "values": {"mean_charges_e": {"Nb": 1.25, "Mn": 0.74, "Ni": -0.14}, "charges_of_unlike_sites_e": {"Ni1": 0.06, "Ni2": -0.02, "Ni3": -0.03, "Ni4": -0.32, "Ni5": -0.17}, "mean_basin_volumes_Å3": {"Nb": 12.0, "Mn": 10.0, "Ni": 11.1}}, "structure": {"cell": {"a": 5.012, "c": 7.073}, "sites": [["Nb", "1a", 0, 0, 0], ["Mn", "1c", 0.5, 0.5, 0], ["Ni", "1b", 0, 0, 0.5], ["Ni", "1d", 0.5, 0.5, 0.5], ["Ni", "2e", 0, 0.5, 0.5], ["Ni", "2f", 0, 0.5, 0], ["Ni", "8r", 0.2516, 0.2516, 0.2583]], "relaxed_in": "r²SCAN", "starting_structure": "a calculated one from the Alexandria database"}, "ground_state": {"method": "r²SCAN", "program": "our DFT code", "energy_above_hull_meV_per_atom": 45, "magnetic_order": "ferromagnetic"}, "run_times": {"this_property": ["Our DFT code, r²SCAN single point with Bader charges (16 atoms, 1,210 k-points, spin-polarised): 3.3 min on 16 vCPUs (Intel Xeon)."]}}